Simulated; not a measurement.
{"formula": "TiNiCu", "space_group": "I4mm", "property": "optical response and colour of a metal", "method": {"name": "r²SCAN", "program": "dft", "known_error": "In our tests on 21 metals, its reflectance near 633 nm missed the measured one by 4 percentage points in the median, but by 19 to 28 in copper, TiN and AuAl₂, and in an earlier test by 38 in VN."}, "notes": ["The spectrum is that of independent particles, without local fields or spin–orbit coupling. The free electrons' damping isn't calculated, but taken as 0.1 eV. The transitions between bands are smeared by 0.1 eV, and their lifetimes, which would smooth peaks and dips, are left out.", "A reflectance is a flat surface's at normal incidence, and the colour is that of its mirror reflection in daylight. They and ε are means over polarisations. The film is free-standing and has that mean ε, and the sunlight is AM1.5G. The sphere is far smaller than the wavelength, and a value for a range is a mean over photon energy.", "r²SCAN puts the filled d bands of Cu too high, so any transitions from them begin too low, in a true metal by some tenths of an eV.", "The lowest plasmon is taken as the first energy at which ε₁ rises through zero with an ε₂ under 2, or under 5 if that zero is sharp. The strongest peak of energy loss can lie far higher. Over 8 eV ε₁ often grazes zero, so the plasmon can be many eV wide, and another zero could have counted. Its energy hasn't been tested against measurement."], "structure": {"cell": {"a": 3.102, "c": 7.871}, "sites": [["Ti", "2a", 0, 0, 0], ["Ni", "2a", 0, 0, 0.3427], ["Cu", "2a", 0, 0, 0.6754]], "relaxed_in": "r²SCAN", "starting_structure": "a calculated one from the Materials Project"}, "values": {"unscreened_plasma_energy_of_free_electrons_eV": 3.9, "least_unscreened_plasma_energy_over_polarisations_eV": 3.21, "polarisation_of_plasmon_and_onset": "across c", "lowest_plasmon_eV": 13.99, "interband_onset_eV": 0.44, "reflectance_percent": {"450 nm": 58, "550 nm": 51, "633 nm": 49, "650 nm": 48}, "permittivity_at_633_nm": {"ε1": 15, "ε2": 20}, "interband_ε2": {"0.5 eV": 2.8, "0.75 eV": 23, "1 eV": 18, "1.25 eV": 13, "1.5 eV": 21, "2 eV": 20, "3 eV": 27, "5 eV": 8.9}, "colour_CIELAB": {"L*": 77, "a*": 1, "b*": -7, "C*": 7}, "sunlight_absorbed_by_an_opaque_piece_percent": 48, "daylight_through_a_10_nm_film_percent": 18, "width_of_hyperbolic_range_eV": 0.0, "absorption_of_a_small_sphere_in_water_um2_per_um3": {"400 to 700 nm": 7.6, "700 to 1350 nm": 4.2}, "mean_interband_ε2_from_800_to_2500_nm": 17}, "ground_state": {"method": "r²SCAN", "program": "dft", "energy_above_hull_meV_per_atom": 0, "magnetic_order": "none"}, "notes_on_the_results": {"notes": ["The free electrons' plasma energy is 3.90 eV (4.2 across c and 3.2 along c). The plasmon is given for light polarised across c, where the crystal conducts best. That polarisation's ε₁ first rises through zero at 0.62 eV, but with an ε₂ of 17 that is too damped to count as a plasmon. The lowest zero that is sharp, or has little loss, is the plasmon at 13.99 eV.", "Up to 8 eV, the mean ε₂ of the transitions between bands has local peaks of 27 at 0.8 eV and 31 at 2.8 eV. For light polarised across c, the ε₂ of the transitions between bands first reaches 1 at 0.44 eV. A clear window, in which it stays under 1 just above the plasmon, is looked for only where the plasmon lies under 5 eV.", "At 633 nm, depending on the polarisation, it reflects 46% across c and 53% along c, a contrast of 6 points by the unrounded values.", "Between 0.5 and 5 eV, a small sphere of it in water absorbs with its most prominent peak at 1.12 eV, where its cross-section for each volume is 5.1 μm² per μm³ and ε is 3.4 + 15i for the polarisation that absorbs most. By 5 eV that cross-section has risen further, to 61. The sphere's plasmon needs ε₁ near −3.5 and a small ε₂.", "From 0.89 eV to 1.04 eV, ε₁ is negative for one polarisation and positive for another, and that is the widest of several such stretches. But to count as hyperbolic it has to be larger in size than ε₂ in both, and no such range is 0.05 eV wide. Within that stretch it comes nearest at 0.96 eV, where ε is −2.5 + 25i across c and 18 + 17i along c."]}, "run_times": {"this_property": ["r²SCAN single point with independent-particle optics (3 atoms, 1,600 k-points, 23 empty bands, k·p interpolation between the k-points): 2.6 min on 4 vCPUs (AMD EPYC)."]}}